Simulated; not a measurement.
{"formula": "UCoSi2", "space_group": "Cmcm", "property": "plasma frequency and Fermi velocity", "method": {"name": "r²SCAN", "program": "The DFT code and BoltzTraP2 26.3.1", "known_error": "In our tests on 28 metals, its plasma frequencies missed the measured ones by 13% in the median and were mostly too high, most of all in the magnets Fe and FeSn, at 1.7 and 2.6 times the measured."}, "notes": ["BoltzTraP2 interpolated the bands from 1647 irreducible k-points. The sums over the Fermi surface are at 300 K, without spin–orbit coupling. The plasma frequency is Drude's, unscreened. All electrons are taken to have one mean free path λ, which isn't calculated. Correlations that make electrons heavier are left out.", "In reality an actinide's 5f bands are much changed by spin–orbit coupling and by correlation, which are left out, so these figures are only a rough guide wherever those bands reach the Fermi level.", "These are the figures of the magnetic order that is given, and can change much with that order.", "The remaining notes are on the crystal's structure and ground state.", "A partly filled 5f shell has several states in r²SCAN, and a calculation can end in one that is up to 0.1 eV per atom above the lowest, with another gap and another ranking of the magnetic orders. In our tests, r²SCAN's volumes for metals with moments on uranium ran from 4% too small to 7% too large.", "DFT can miss strong correlation in the 5f bands of uranium, so the real states at the Fermi level may be quite different.", "r²SCAN can give a metal moments that are too large, or that the real one lacks, and can choose the wrong order."], "caution": "The crystal's structure or ground state is in some doubt; see the notes after the results.", "values": {"plasma_frequency_eV": 2.39, "rms_fermi_velocity_1e5_m_per_s": 2.43, "resistivity_times_mean_free_path_1e-16_ohm_m2": 21.9, "lowest_plasma_frequency_eV": 1.63, "highest_plasma_frequency_eV": 3.12, "resistivity_times_mean_free_path_along_best_axis_1e-16_ohm_m2": 12.6, "resistivity_times_mean_free_path_along_worst_axis_1e-16_ohm_m2": 44.2}, "structure": {"cell": {"a": 3.995, "b": 16.349, "c": 3.931}, "sites": [["U", "4c", 0, 0.1066, 0.25], ["Co", "4c", 0, 0.3218, 0.25], ["Si", "4c", 0, 0.4581, 0.25], ["Si", "4c", 0, 0.7505, 0.25]], "relaxed_in": "r²SCAN", "starting_structure": "a calculated one from the Alexandria database"}, "ground_state": {"method": "r²SCAN", "program": "dft", "energy_above_hull_meV_per_atom": 0, "magnetic_order": "antiferromagnetic"}, "notes_on_the_results": {"notes": ["The plasma frequency is 3.12 eV along c, 2.16 along a and 1.63 along b, with a root mean square of 2.39. On their own k-mesh, these sums have 0.59 states per eV and atom at the Fermi level.", "The resistivity times λ is 12.6 × 10⁻¹⁶ Ω m² along c, 28.6 along a and 44.2 along b, with a harmonic mean of 21.9.", "The remaining notes are on the crystal's structure and ground state.", "The ground state's moments on uranium are the spins alone, without the orbital moments that spin–orbit coupling brings. The real moments on uranium, and their order, may be quite different, and in many such metals they vanish."]}, "run_times": {"this_property": ["r²SCAN single point with band energies, 11 runs (16 atoms, 350 k-points, spin-polarised): from 27 s (bands at 88 k-points) to 50 s (bands at 320 k-points) on 16 vCPUs (AMD EPYC), summing to 6.6 min.", "BoltzTraP2, band interpolation and Boltzmann transport, 4 runs (16 atoms, 22 bands): from 6 s (231 irreducible k-points) to 20 s (1,647 irreducible k-points) on 4 vCPUs (AMD EPYC), summing to 39 s.", "Together these used 1.8 vCPU-hours."]}}